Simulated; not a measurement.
{"formula": "Sc3Mg8", "space_group": "R-3m", "property": "magnetic ground state among collinear orders", "method": {"name": "r²SCAN", "program": "dft", "known_error": "On metals with no moment on V to Ni or in an f shell in our tests, it told rightly whether a magnet has a net moment or is an antiferromagnet in 4 of 7, gave moments to 7 of 18 that have no magnetic order, and made weak magnets' moments several times too large. Its competing phases and elements may have used one too. Put on one zero, their energies agreed within 0.13 meV per atom in nine of ten, but about one magnetic run in fifty ended in another state."}, "notes": ["The moments are spins alone, and a site's is that within a sphere whose radius is about 0.4 of its atom's shortest bond.", "A label such as Sc2 counts that element's sites, in the structure's order."], "caution": "Some of these results are doubtful; see the notes after them.", "structure": {"cell": {"a": 5.044, "c": 33.905}, "sites": [["Sc", "3a", 0, 0, 0], ["Sc", "6c", 0, 0, 0.4533], ["Mg", "6c", 0, 0, 0.0897], ["Mg", "6c", 0, 0, 0.1782], ["Mg", "6c", 0, 0, 0.2721], ["Mg", "6c", 0, 0, 0.3629]], "relaxed_in": "r²SCAN", "starting_structure": "a calculated one from the Alexandria database"}, "values": {"magnetic_order": "antiferromagnetic", "kind_of_order_is_decided_in_this_method": false, "net_moment_μB_per_formula_unit": 0.0, "site_moments_μB": {"Sc2": [0.15, -0.15]}, "list_of_orders": [{"order": "the ground state's order (spins opposed in 2/3 of the Sc2–Sc2 pairs at 5.04 Å and 1/3 at 8.64 Å)", "energy_meV_per_magnetic_atom": -3.2}, {"order": "spins opposed in 2/3 of the Sc2–Sc2 pairs at 5.04 Å and 2/3 at 8.64 Å", "energy_meV_per_magnetic_atom": -2.9}, {"order": "parallel spins (0.1 μB on Sc)", "energy_meV_per_magnetic_atom": 0}, {"order": "spins opposed in none of the Sc2–Sc2 pairs at 5.04 Å and all at 8.64 Å", "energy_meV_per_magnetic_atom": 0.8}]}, "ground_state": {"method": "r²SCAN", "program": "dft", "energy_above_hull_meV_per_atom": 13}, "notes_on_the_results": {"notes": ["By their coarse meshes of k-points, the list's energies can be several meV off.", "The magnetic order is undecided, since the lowest states are too close to rank with confidence. One of them has a net moment of 0.5 μB per formula unit, and the values are for another. Spins are parallel out to 3.17 Å, and opposed in 2/3 of the Sc2–Sc2 pairs at 5.04 Å and in 2/3 at 5.96 Å. The spins form alternating (101) layers, 4.3 Å apart. Only some starts reach its moments, and DFT often gives such a metal moments that the real one lacks, so this one's may not be real.", "This is the lowest state found from nine collinear starts. The list's distances and energies, per magnetic atom, are from rougher runs with fewer k-points, on the structure relaxed from parallel spins. With the two compared states relaxed and with the full k-points, this state lies 3.1 meV per magnetic atom below parallel spins. The list leaves out the state without moments, which lies at +12.7. The atoms that count as magnetic here are 2/3 of the Sc."]}}